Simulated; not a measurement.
{"formula": "Mg3BeAl8O16", "space_group": "P6_3mc", "property": "orbital make-up of the electronic states", "method": {"name": "r²SCAN, with Löwdin's projections of the states", "program": "our DFT code", "known_error": "In our tests on 61 crystals, our DFT code and VASP agreed within 0.05 eV on a centre and 1 point on a share nine times in ten, but another choice of orbitals often changes a share by 10 to 60% of itself, and typically moves a centre by 0.1 eV, or by 0.3 for an early metal's d and 0.7 for a metal's p."}, "notes": ["Our DFT code projects the states on free atoms' orbitals, made orthogonal by Löwdin's method, and our own script averages over energy, so counts and shares are approximate.", "A shell's centre is the mean energy of the middle 80% of its filled states, over all its element's atoms, and its marks are the means around their 10% and 90% points. Its count includes its share of the bonds, so a formally empty shell has one too.", "What a shell has below the lowest energy that is counted, as in the 2s bands of N, O and F, is left out, so its count can be short.", "Energies are from the valence-band top, and states are counted down to −12 eV. A shell may have gaps between its marks, so its centre is a mean and needn't be a level. Weight in a distant band can pull a mark far out, and the centre too.", "The shares of the highest filled and the lowest empty state are means over any states that are degenerate with them. Those within 0.3 eV can differ, since a flatter band nearby can outweigh that state.", "The remaining notes are on the crystal's structure and ground state.", "The gap in r²SCAN is typically 20 to 30% too narrow, by our tests."], "caution": "Some of these results are doubtful; see the notes after them.", "values": {"filled_shells": {"Al 3p": {"electrons_per_atom": 0.7, "centre_eV": -3.4, "lower_mark_eV": -5.0, "upper_mark_eV": -1.4}, "O 2p": {"electrons_per_atom": 5.2, "centre_eV": -2.26, "lower_mark_eV": -4.9, "upper_mark_eV": -0.5}}, "shares_within_0.3_eV_of_the_valence_band_top_percent": {"O 2p": 97, "Al 3p": 1, "the rest": 2}, "shares_within_0.3_eV_of_the_conduction_band_bottom_percent": {"O 2p": 3, "Al 3p": 3, "the rest": 95}, "shares_of_the_highest_filled_state_percent": {"O 2p": 98, "Al 3p": 1, "the rest": 1}, "shares_of_the_lowest_empty_state_percent": {"the rest": 99}}, "structure": {"cell": {"a": 5.68, "c": 18.323}, "sites": [["Mg", "2a", 0, 0, 0], ["Mg", "2a", 0, 0, 0.2008], ["Mg", "2b", "1/3", "2/3", 0.2665], ["Be", "2b", "1/3", "2/3", 0.0038], ["Al", "2b", "1/3", "2/3", 0.4506], ["Al", "2b", "1/3", "2/3", 0.733], ["Al", "6c", 0.1669, 0.8331, 0.8609], ["Al", "6c", 0.4984, 0.5016, 0.1066], ["O", "2a", 0, 0, 0.3088], ["O", "2b", "1/3", "2/3", 0.1615], ["O", "2b", "1/3", "2/3", 0.5483], ["O", "2b", "1/3", "2/3", 0.9165], ["O", "6c", 0.1618, 0.8382, 0.4175], ["O", "6c", 0.1853, 0.8147, 0.0476], ["O", "6c", 0.1857, 0.8143, 0.6657], ["O", "6c", 0.4807, 0.5193, 0.8003]], "relaxed_in": "r²SCAN", "starting_structure": "a measured one from the Crystallography Open Database"}, "ground_state": {"method": "r²SCAN", "program": "our DFT code", "energy_above_hull_meV_per_atom": 0, "magnetic_order": "none"}, "notes_on_the_results": {"notes": ["The rest of the states lies in shells that aren't named, such as most elements' outer s, or in no orbital, as between the atoms. At the conduction-band bottom it is so large that the named shells are a poor description. Most metals' empty p shells aren't projected on, so their neighbours' counts and shares take in part of that weight.", "The remaining notes are on the crystal's structure and ground state.", "Learned potentials relaxed some other structures of this formula and put them higher, and DFT didn't calculate them, so one may still be lower."]}, "run_times": {"this_property": ["Our DFT code, r²SCAN single point with density of states (56 atoms, 75 k-points, 363-point k-mesh for the density of states): 84 s on 16 vCPUs (AMD EPYC)."]}}